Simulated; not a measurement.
{"formula": "UIrGe2", "space_group": "Immm", "property": "relaxed structure and formation energy", "method": {"name": "r²SCAN", "program": "dft", "known_error": "On compounds of Pa to Cm in our tests, with or without rVV10, it missed over 50 measured formation enthalpies by 0.07 to 0.08 eV per atom and 147 volumes by 2.2% on average. Its competing phases and elements may have used any of our builds. Put on one zero, their energies agreed within 0.13 meV per atom in nine of ten, but about one magnetic run in fifty ended in another state."}, "notes": ["A learned potential took the relaxation's first steps, and DFT finished it. No distortion of lower symmetry was looked for, except any that an order of spins or orbitals brings, so the crystal may be unstable against one.", "The values with spin–orbit coupling rest on a further run, with no atom moved and the spins started along c. All the others leave it out. With Pa to Cm we haven't tested the coupling's effect on the formation energy against measurement, and it can differ much between functionals and between programs.", "The hull is built from a list of measured and predicted phases of these elements, in the same method. Most of those were relaxed by a learned potential and then loosely by DFT, which in a few left the potential's cell as it was.", "In our tests the cohesive energies of 22 transition metals missed by 0.4 eV per atom on average, and a compound carries its elements' errors in proportion.", "In our tests the cohesive energies of Th to Cm missed by up to 1 eV per atom.", "The states at the Fermi level are averaged over about 0.1 eV.", "A label such as U1 counts that element's sites, in the structure's order.", "The formation energy is relative to α-U, fcc Ir and diamond Ge.", "Our list of phases has no other structure of this formula, so none was compared.", "A partly filled 5f shell has several states in r²SCAN, and a calculation can end in one that is up to 0.1 eV per atom above the lowest, with another gap and another ranking of the magnetic orders. In our tests, r²SCAN's volumes for metals with moments on uranium ran from 4% too small to 7% too large.", "The moments on uranium are the spins alone, without the orbital moment, which opposes the spin and is usually as large or larger. The real moments on uranium, and their order, may be quite different, and in many such metals they vanish.", "Uranium has no stable isotope, so this crystal is radioactive.", "DFT can miss strong correlation in the 5f bands of uranium, so the real states at the Fermi level may be quite different.", "r²SCAN can give a metal moments that are too large, or that the real one lacks, and can choose the wrong order."], "caution": "Some of these results are doubtful; see the notes after them.", "structure": {"cell": {"a": 4.303, "b": 8.834, "c": 16.218}, "sites": [["U", "4g", 0, 0.2444, 0], ["U", "4i", 0, 0, 0.2067], ["Ir", "8l", 0, 0.2486, 0.3555], ["Ge", "4i", 0, 0, 0.4249], ["Ge", "4j", 0.5, 0, 0.0751], ["Ge", "8l", 0, 0.3436, 0.2003]], "relaxed_in": "r²SCAN", "before_relaxation": {"source": "a calculated one from the Materials Project", "space_group": "Immm", "cell": {"a": 4.341, "b": 8.796, "c": 16.036}, "sites": [["U", "4g", 0, 0.2378, 0], ["U", "4i", 0, 0, 0.2046], ["Ir", "8l", 0, 0.2499, 0.3536], ["Ge", "4i", 0, 0, 0.4248], ["Ge", "4j", 0.5, 0, 0.0754], ["Ge", "8l", 0, 0.3468, 0.1992]]}}, "values": {"formation_energy_eV_per_atom": -0.64, "energy_above_hull_meV_per_atom": 0, "cohesive_energy_eV_per_atom": 5.73, "band_gap_eV": 0.0, "states_at_fermi_level_per_eV_per_atom": 0.6, "unenhanced_sommerfeld_coefficient_mJ_per_K2_per_mol_of_atoms": 1.42, "density_g_per_cm3": 12.4, "volume_Å3_per_atom": 19.27, "magnetic_order": "antiferromagnetic", "kind_of_order_is_decided_in_this_method": true, "net_moment_μB_per_formula_unit": 0.0, "formation_energy_with_spin_orbit_eV_per_atom": -0.64, "band_gap_with_spin_orbit_eV": 0.0, "states_at_fermi_level_with_spin_orbit_per_eV_per_atom": 0.63, "dimensions_of_bonding": 3, "is_polar": false, "nearest_neighbours_Å": {"Ge–Ge": 2.44, "Ir–Ge": 2.47, "U–Ge": 2.97, "U–Ir": 3.18}, "neighbours": {"U1": "4 Ir at 3.18 Å and 10 Ge (4 at 3.28, 4 at 3.35 and 2 at 3.36 Å)", "U2": "8 Ge (4 at 2.97, 2 at 3.03 and 2 at 3.04 Å) and 6 Ir (4 at 3.25 and 2 at 3.26 Å) [1 more Ge at 3.54 Å]", "Ir": "5 Ge (3 at 2.47, 1 at 2.49 and 1 at 2.65 Å) and 5 U (2 at 3.18, 2 at 3.25 and 1 at 3.26 Å)", "Ge1": "1 Ge at 2.44 Å, 2 Ir at 2.47 Å and 4 U at 3.35 Å [4 more Ge at 3.26 Å]", "Ge2": "1 Ge at 2.44 Å, 2 Ir at 2.49 Å and 6 U (2 at 3.03 and 4 at 3.28 Å)", "Ge3": "3 Ir (2 at 2.47 and 1 at 2.65 Å), 1 Ge at 2.76 Å and 4 U (2 at 2.97, 1 at 3.04 and 1 at 3.36 Å) [4 more Ge at 3.16 to 3.26 Å]"}, "shortest_distances_of_other_pairs_Å": {"U–U": 3.99}, "lowest_mixture_of_other_formulas": [{"formula": "UIrGe3", "space_group": "I4mm", "share_of_atoms": 0.625, "formation_energy_eV_per_atom": -0.469, "structure_is_by_analogy": true}, {"formula": "UIrGe", "space_group": "Pnma", "share_of_atoms": 0.375, "formation_energy_eV_per_atom": -0.757, "structure_is_from": "the Materials Project"}], "energy_above_that_mixture_meV_per_atom": -63}, "notes_on_the_results": {"notes": ["The relaxed crystal is itself among the listed phases, one from the Materials Project, and the Materials Project or the COD lists a sample in its space group.", "In its magnetic order, a distortion strains the crystal by up to 0.7% and shifts atoms by up to 0.05 Å, which is averaged out in the structure that is given."]}, "run_times": {"relaxation_and_ground_state": ["r²SCAN single point, 2 runs (16 atoms): 20 s (135 k-points, light settings) and 35 s (40 k-points, spin-polarised) on 4 vCPUs (AMD EPYC).", "r²SCAN single point, 15 runs (spin-polarised): from 15 s (16 atoms, 135 k-points, light settings) to 2.1 min (32 atoms, 180 k-points) on 16 vCPUs (AMD EPYC), summing to 14 min.", "r²SCAN relaxation (16 atoms, 135 k-points, spin-polarised, 7 steps): 4.7 min on 16 vCPUs (AMD EPYC).", "r²SCAN relaxation (32 atoms, 72 k-points, spin-polarised, 6 steps): 2.0 h on 32 vCPUs (Intel Xeon).", "r²SCAN single point, 9 runs (spin-polarised): from 34 s (16 atoms, 135 k-points, light settings) to 4.3 min (32 atoms, 120 k-points, light settings) on 16 vCPUs, summing to 20 min.", "r²SCAN relaxation, with its SCF unconverged (32 atoms, 72 k-points, spin-polarised): 13 min on 16 vCPUs (AMD EPYC).", "r²SCAN single point with band energies (32 atoms, 180 k-points, bands at 245 k-points, spin-polarised): 7.4 min on 16 vCPUs (AMD EPYC).", "r²SCAN single point with density of states (32 atoms, 36 k-points, 288-point k-mesh for the density of states, spin-polarised): 2.4 min on 16 vCPUs (AMD EPYC).", "r²SCAN+SOC single point with density of states (32 atoms, 36 k-points, 288-point k-mesh for the density of states): 8.8 min on 16 vCPUs (AMD EPYC).", "Together these used 82 vCPU-hours."]}}